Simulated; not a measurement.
{"formula": "YZnNpO6", "space_group": "P-31c", "property": "orbital make-up of the electronic states", "method": {"name": "r²SCAN, with Löwdin's projections of the states", "program": "our DFT code", "known_error": "In our tests on 61 crystals, our DFT code and VASP agreed within 0.05 eV on a centre and 1 point on a share nine times in ten, but another choice of orbitals often changes a share by 10 to 60% of itself, and typically moves a centre by 0.1 eV, or by 0.3 for an early metal's d and 0.7 for a metal's p."}, "notes": ["Our DFT code projects the states on free atoms' orbitals, made orthogonal by Löwdin's method, and our own script averages over energy, so counts and shares are approximate.", "A shell's centre is the mean energy of the middle 80% of its filled states, over all its element's atoms, and its marks are the means around their 10% and 90% points. Its count includes its share of the bonds, so a formally empty shell has one too.", "What a shell has below the lowest energy that is counted, as in the 2s bands of N, O and F, is left out, so its count can be short.", "In our tests against measurement (in arXiv:1505.05245 and arXiv:2007.11150), r²SCAN put the d states of Zn and Cd 1.6 to 3.2 eV too high.", "Energies are from the valence-band top, and states are counted down to −12 eV, or −17 for Zn 3d. A shell may have gaps between its marks, so its centre is a mean and needn't be a level. Weight in a distant band can pull a mark far out, and the centre too.", "In reality the 5f states of Np are much changed by spin–orbit coupling and by correlation, which are left out, so their figures are only a rough guide.", "The shares of the highest filled and the lowest empty state are means over any states that are degenerate with them. Those within 0.3 eV can differ, since a flatter band nearby can outweigh that state.", "The rest of the states lies in shells that aren't named, such as most elements' outer s, or in no orbital, as between the atoms. Most metals' empty p shells aren't projected on, so their neighbours' counts and shares take in part of that weight.", "The d shells of Y and Np are wide enough to take in part of the neighbours' states, so their weight in the filled states can be too high.", "The remaining notes are on the crystal's structure and ground state.", "Where empty 5f levels set the gap, that in r²SCAN can be far narrower than a hybrid functional's, and we haven't tested it against measurement.", "With spin–orbit coupling a gap in r²SCAN is usually too narrow, so it needn't be nearer the real one than the gap without."], "values": {"filled_shells": {"Y 4d": {"electrons_per_atom": 1.0, "centre_eV": -2.69, "lower_mark_eV": -4.5, "upper_mark_eV": -0.7}, "Zn 3d": {"electrons_per_atom": 9.9, "centre_eV": -4.45, "lower_mark_eV": -5.0, "upper_mark_eV": -2.1}, "Np 6d": {"electrons_per_atom": 1.7, "centre_eV": -3.72, "lower_mark_eV": -5.1, "upper_mark_eV": -2.1}, "Np 5f": {"electrons_per_atom": 3.5, "centre_eV": -2.13, "lower_mark_eV": -3.5, "upper_mark_eV": -0.7}, "O 2p": {"electrons_per_atom": 4.7, "centre_eV": -2.22, "lower_mark_eV": -4.4, "upper_mark_eV": -0.4}}, "shares_within_0.3_eV_of_the_valence_band_top_percent": {"O 2p": 79, "Zn 3d": 9, "Np 5f": 5, "Y 4d": 1, "the rest": 5}, "shares_within_0.3_eV_of_the_conduction_band_bottom_percent": {"Np 5f": 99, "O 2p": 1}, "shares_of_the_highest_filled_state_percent": {"O 2p": 77, "Zn 3d": 10, "Np 5f": 6, "Y 4d": 1, "the rest": 5}, "shares_of_the_lowest_empty_state_percent": {"Np 5f": 99}}, "structure": {"cell": {"a": 5.301, "c": 9.853}, "sites": [["Y", "2b", 0, 0, 0], ["Zn", "2c", "1/3", "2/3", 0.25], ["Np", "2d", "2/3", "1/3", 0.25], ["O", "12i", 0.0128, 0.355, 0.6365]], "relaxed_in": "r²SCAN", "starting_structure": "a calculated one from the Alexandria database"}, "ground_state": {"method": "r²SCAN", "program": "our DFT code", "energy_above_hull_meV_per_atom": 68, "magnetic_order": "none"}, "run_times": {"this_property": ["Our DFT code, r²SCAN single point with density of states (18 atoms, 108 k-points, 864-point k-mesh for the density of states): 25 s on 16 vCPUs (Intel Xeon)."]}}